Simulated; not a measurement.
{"formula": "Nd3CuGeSe7", "space_group": "P6_3", "property": "band gap under pressure", "method": {"name": "r²SCAN+rVV10, from cells of slightly less and more volume with the shape and atoms relaxed, at 0 K", "program": "our DFT code", "known_error": "In our tests of r²SCAN on nine mostly stiff crystals without moments, the gap's dE/d ln V was on average 1.0 eV from the measured one and its dE/dP 7 meV per GPa, though a soft crystal's error per GPa can be many times that; none of those tests used our PAW files with 4f in the core."}, "notes": ["With 4f held in the core, the band edges are those of the other electrons, and the real crystal may have a 4f level between them.", "The remaining notes are on the crystal's structure and ground state.", "Nd is calculated as trivalent, with its 4f electrons held in the core, so their moment and levels are left out. Its PAW file is pslibrary's, regenerated with an added f projector that was set by agreement with VASP.", "r²SCAN+rVV10 puts Cu's and Ag's filled d levels too high, so such a compound's gap is typically 0.6 to 1.1 eV too narrow, and can close."], "caution": "Some of these results are doubtful; see the notes after them.", "structure": {"cell": {"a": 10.55, "c": 6.097}, "sites": [["Nd", "6c", 0.1315, 0.3561, 0], ["Cu", "2a", 0, 0, 0.0321], ["Ge", "2b", "1/3", "2/3", 0.4157], ["Se", "2b", "1/3", "2/3", 0.7964], ["Se", "6c", 0.0952, 0.256, 0.5203], ["Se", "6c", 0.0982, 0.5787, 0.2596]], "relaxed_in": "r²SCAN+rVV10", "starting_structure": "a calculated one from the Materials Project"}, "values": {"gap_slope_with_pressure_meV_per_GPa": -12.6, "gap_slope_with_log_volume_eV": 0.78, "least_direct_gap_slope_with_log_volume_eV": 0.73, "hydrostatic_bulk_modulus_GPa": 62.2}, "ground_state": {"method": "r²SCAN+rVV10", "program": "our DFT code", "energy_above_hull_meV_per_atom": 0, "band_gap_eV": 1.54, "magnetic_order_without_4f_moments": "none"}, "notes_on_the_results": {"notes": ["With 2% less and more volume (steps of 0.02 in ln V), and the shape and atoms relaxed, the pressure changes by +1.30 and −1.18 GPa, which is a bulk modulus of 62.2 GPa. Each 1% of volume changes a by 0.30% and c by 0.39%.", "The r²SCAN+rVV10 gap changes by −15 meV when squeezed and by +16 meV when stretched, so dE/d ln V is 0.78 eV and dE/dP is −12.6 meV per GPa.", "The least direct gap changes by −14 meV when squeezed and by +15 meV when stretched, so its dE/d ln V is 0.73 eV and its dE/dP is −11.7 meV per GPa.", "A slope of under 1 eV in the volume is within the method's error, so even its sign is unsure."]}, "run_times": {"this_property": ["Our DFT code, r²SCAN+rVV10 relaxation in a fixed cell, 7 runs (24 atoms, 96 k-points): from 25 s (1 step) to 99 s (5 steps) on 16 vCPUs, summing to 6.6 min.", "Our DFT code, r²SCAN+rVV10 single point with band energies, 3 runs (24 atoms, 36 k-points, bands at 35 k-points): 30 to 31 s each on 16 vCPUs (AMD EPYC), summing to 91 s.", "Together these used 2.2 vCPU-hours."]}}